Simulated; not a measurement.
{"formula": "La12Co5In", "space_group": "Immm", "property": "orbital make-up of the electronic states", "method": {"name": "r²SCAN, with Löwdin's projections of the states", "program": "our DFT code", "known_error": "In our tests on 61 crystals, our DFT code and VASP agreed within 0.05 eV on a centre and 1 point on a share nine times in ten, but another choice of orbitals often changes a share by 10 to 60% of itself, and typically moves a centre by 0.1 eV, or by 0.3 for an early metal's d and 0.7 for a metal's p."}, "notes": ["Our DFT code projects the states on free atoms' orbitals, made orthogonal by Löwdin's method, and our own script averages over energy, so counts and shares are approximate.", "A shell's centre is the mean energy of the middle 80% of its filled states, over all its element's atoms, and its marks are the means around their 10% and 90% points. Its count includes its share of the bonds, so a formally empty shell has one too.", "Energies are from the Fermi level, and states are counted down to −12 eV, or −17 for La 5d, In 5s and In 5p. A shell may have gaps between its marks, so its centre is a mean and needn't be a level. Weight in a distant band can pull a mark far out, and the centre too.", "Densities of states are of both spins, and are converged to about 5%, except beside narrow peaks and in dips. Those at the Fermi level are averaged over about 0.1 eV, so beside a steep edge they take in its tail.", "The rest of the states lies in shells that aren't named, such as most elements' outer s, or in no orbital, as between the atoms. Most metals' empty p shells aren't projected on, so their neighbours' counts and shares take in part of that weight.", "The d shell of La is wide enough to take in part of the neighbours' states, so its weight in the filled states and at the Fermi level can be too high.", "The f shell of La is empty in the free atom, so its count is mixed in from other states, and its weight in the filled states and at the Fermi level depends much on the projection.", "These states are calculated without spin–orbit coupling, which would split In 5p.", "The remaining notes are on the crystal's structure and ground state.", "r²SCAN puts the magnetic metals Cr, Fe and Co too low in energy beside many of their compounds, so one that has been made can seem unstable, most of all where that element is among its competing phases.", "r²SCAN can give a metal moments that are too large, or that the real one lacks, and can choose the wrong order."], "structure": {"cell": {"a": 9.806, "b": 10.118, "c": 10.38}, "sites": [["La", "8l", 0, 0.1887, 0.2143], ["La", "8m", 0.3183, 0, 0.3281], ["La", "8n", 0.2907, 0.1767, 0], ["Co", "2a", 0, 0, 0], ["Co", "4g", 0, 0.3323, 0], ["Co", "4j", 0.5, 0, 0.1125], ["In", "2c", 0.5, 0.5, 0]], "relaxed_in": "r²SCAN", "starting_structure": "a calculated one from the Alexandria database"}, "values": {"filled_shells": {"La 5d": {"electrons_per_atom": 2.3, "centre_eV": -1.48, "lower_mark_eV": -3.1, "upper_mark_eV": -0.4}, "La 4f": {"electrons_per_atom": 0.2, "centre_eV": -1.2, "lower_mark_eV": -2.5, "upper_mark_eV": -0.3}, "Co 3d": {"electrons_per_atom": 7.8, "centre_eV": -1.84, "lower_mark_eV": -2.8, "upper_mark_eV": -0.9}, "In 5s": {"electrons_per_atom": 1.2, "centre_eV": -5.39, "lower_mark_eV": -5.5, "upper_mark_eV": -3.6}, "In 5p": {"electrons_per_atom": 2.2, "centre_eV": -1.26, "lower_mark_eV": -2.4, "upper_mark_eV": -0.3}}, "states_at_the_fermi_level_per_eV_per_atom": 0.65, "mean_states_per_eV_per_atom_in_ranges_from_the_fermi_level": {"−1.5 to 0 eV": 1.29, "−0.3 to 0 eV": 0.74, "0 to 0.3 eV": 0.89, "0 to 1.5 eV": 1.36}, "shares_at_the_fermi_level_percent": {"La 5d": 60, "Co 3d": 16, "La 4f": 6, "In 5p": 3, "the rest": 14}, "states_at_the_fermi_level_per_eV_per_atom_of_its_element": {"La 5d": 0.58, "La 4f": 0.062, "Co 3d": 0.37, "In 5s": 0.033, "In 5p": 0.38}}, "ground_state": {"method": "r²SCAN", "program": "our DFT code", "energy_above_hull_meV_per_atom": 32, "magnetic_order": "ferrimagnetic"}, "notes_on_the_results": {"notes": ["Within 1.5 eV of the Fermi level the density of states, per eV and atom and averaged over about 0.1 eV, is highest (2.15) at the lower end of that range. Within 1.5 eV of the Fermi level it is lowest (0.65) at the Fermi level."]}, "run_times": {"this_property": ["Our DFT code, r²SCAN single point with density of states (18 atoms, 5×5×5 k-mesh, 10×10×10 k-mesh for the density of states, spin-polarised): 14 min on 16 vCPUs (Intel Xeon)."]}}